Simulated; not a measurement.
{"formula": "RbKAu2S2", "space_group": "Amm2", "property": "effective masses", "method": {"name": "r²SCAN+rVV10 without spin–orbit coupling or phonons, as the bare bands' conductivity masses, averaged over each edge's carriers at 300 K", "program": "The DFT code and BoltzTraP2 26.3.1", "known_error": "In our tests against HSE06 with spin–orbit coupling, r²SCAN's mean masses were 8% off for the electrons of 12 semiconductors and 13% off for the holes of nine, which were mostly too light."}, "notes": ["A carrier's mass is the harmonic mean over directions.", "The distance to the next band is the least at one k-point, among the states within 0.1 eV of the edge.", "Spin–orbit coupling on its heavy atoms can change the masses markedly.", "Coordinates of k are in the reciprocal axes of the conventional cell.", "The remaining notes are on the crystal's structure and ground state.", "The gap in r²SCAN+rVV10 is typically 20 to 30% too narrow, by our tests.", "With spin–orbit coupling a gap in r²SCAN+rVV10 is usually too narrow, so it needn't be nearer the real one than the gap without."], "structure": {"cell": {"a": 6.463, "b": 6.405, "c": 8.008}, "sites": [["Rb", "2a", 0, 0, 0], ["K", "2b", 0.5, 0, 0.254], ["Au", "4c", 0.2506, 0, 0.6217], ["S", "2a", 0, 0, 0.4142], ["S", "2b", 0.5, 0, 0.83]], "relaxed_in": "r²SCAN+rVV10", "starting_structure": "a calculated one from the Open Quantum Materials Database"}, "values": {"electron_mass_mₑ": 0.48, "electron_masses_by_direction_mₑ": {"along a": 0.25, "along c": 0.87, "along b": 0.96}, "electron_density_of_states_mass_mₑ": 0.81, "effective_density_of_conduction_states_at_300_K_per_cm3": 1.8e+19, "conduction_bottom_at": "near k = (0, 0, 0.11)", "distance_to_the_next_conduction_band_eV": 0.16, "hole_mass_mₑ": 1.1, "hole_masses_by_direction_mₑ": {"along a": 0.58, "along b": 1.4, "along c": 3.1}, "hole_density_of_states_mass_mₑ": 1.2, "effective_density_of_valence_states_at_300_K_per_cm3": 3.4e+19, "valence_top_at": "zone-boundary point k = (0, 0, 1)", "distance_to_the_next_valence_band_eV": 0.78}, "ground_state": {"method": "r²SCAN+rVV10", "program": "dft", "energy_above_hull_meV_per_atom": 4, "magnetic_order": "none"}, "run_times": {"this_property": ["r²SCAN+rVV10 single point with band energies, 2 runs (6 atoms, 60 k-points): 13 s (bands at 1 k-point) and 30 s (bands at 60 k-points) on 4 vCPUs (Intel Xeon).", "r²SCAN+rVV10 single point with band energies, 5 runs (6 atoms, 60 k-points): from 6 s (bands at 320 k-points) to 14 s (bands at 252 k-points) on 16 vCPUs, summing to 45 s.", "BoltzTraP2, band interpolation and Boltzmann transport (6 atoms, 4 bands, 775 irreducible k-points): 23 s on 4 vCPUs (Intel Xeon).", "Together these used 16 vCPU-minutes."]}}